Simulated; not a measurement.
{"formula": "Fe7SnN2", "space_group": "P4/mmm", "property": "surface energy and work function", "of": {"face": "(1 0 0)", "terminations": ["Fe4N2, with Fe3Sn at 1.93 Å beneath it as cut", "Fe3Sn, with Fe4N2 at 1.93 Å beneath it as cut"]}, "method": {"name": "r²SCAN on a slab", "program": "dft", "known_error": "In our r²SCAN tests on four faces of Fe and Ni, work functions were 0.25 to 1.0 eV too low, and Fe's mean surface energy matched measurement; other magnets' are untested."}, "notes": ["The slab was started in the crystal's magnetic order, and no other was tried at the face.", "The surface stress is rough: in our test on one face of a metal, it went from 0.8 to 1.9 N/m with the mesh and the thickness.", "The moments are sizes, for each element's outermost atoms, however deep those lie. Each is within a sphere whose radius is about 0.4 of its atom's shortest bond, so a change in that bond at the face changes the value by that alone.", "The cut breaks 40.3 Fe–Fe (2.66 to 2.80 Å), 13.4 Fe–Sn (2.74 to 2.80 Å) and 6.7 Fe–N (1.94 Å) bonds per nm², for the two new faces together.", "The slab's two sides differ, so its energy and stress are their means, and any pair of numbers is in the order of the terminations.", "The slab is bare and stoichiometric. A learned potential (PET-OMat) chose its cut and starting positions, from which r²SCAN relaxed it, with its middle held. A reconstruction may have been missed, and no other thickness was tried.", "The values leave out spin–orbit coupling.", "The remaining notes are on the crystal's structure and ground state.", "The search of magnetic orders also led to another form, with space group P4/mmm and 11.73 Å³ per atom, which is 5 meV per atom lower.", "r²SCAN can give a metal moments that are too large, or that the real one lacks, and can choose the wrong order."], "structure": {"cell": {"a": 3.87, "c": 7.703}, "sites": [["Fe", "1a", 0, 0, 0], ["Fe", "1b", 0, 0, 0.5], ["Fe", "1c", 0.5, 0.5, 0], ["Fe", "4i", 0, 0.5, 0.2364], ["Sn", "1d", 0.5, 0.5, 0.5], ["N", "2g", 0, 0, 0.2478]], "relaxed_in": "r²SCAN", "starting_structure": "a calculated one, made by putting other elements into a structure from the Materials Project or the Crystallography Open Database and relaxing it with the learned potential PET-OMat", "slab": {"atoms": 30, "thickness_A": 11.6, "surface_cell": {"a": 3.87, "b": 7.7, "gamma": 90.0}}}, "values": {"mean_surface_energy_J_per_m2": 1.34, "work_function_eV": [4.17, 4.55], "mean_tensile_surface_stress_averaged_over_directions_N_per_m": 1.7, "outer_atoms_move_out_from_slab_middle_A": [{"Fe": {"least": -0.27, "greatest": -0.03}, "N": 0.09}, {"Fe": -0.07, "Sn": 0.29}], "moment_within_spheres_of_topmost_atoms_μB": [{"Fe": 2.75}, {"Fe": 2.89}], "their_moment_within_spheres_in_the_crystal_μB": [{"Fe": {"least": 2.13, "greatest": 2.51}}, {"Fe": {"least": 2.45, "greatest": 3.13}}]}, "ground_state": {"method": "r²SCAN", "program": "dft", "energy_above_hull_meV_per_atom": 94, "magnetic_order": "ferromagnetic"}, "run_times": {"this_property": ["The learned potential PET-OMat, first guess at the structure, which DFT may not use (10 atoms): 8 s on 4 vCPUs (AMD EPYC).", "The learned potential PET-OMat, screening and relaxations of candidate slabs, 3 runs (at most 96 atoms): from 38 s (1 face) to 3.4 min (12 faces) on 16 vCPUs, summing to 5.0 min.", "r²SCAN relaxation in a fixed cell, 5 runs (spin-polarised, cell with vacuum): from 1.9 min (20 atoms, 100 k-points, 6 steps) to 22 min (60 atoms, 25 k-points, 12 steps) on 16 vCPUs (Intel Xeon), summing to 35 min.", "r²SCAN single point, 9 runs (spin-polarised): from 28 s (10 atoms, 1,764 k-points) to 6.7 min (30 atoms, 98 k-points, cell with vacuum) on 16 vCPUs (Intel Xeon), summing to 26 min.", "Together these used 18 vCPU-hours.", "These runs were for 5 cuts of its faces together."]}}